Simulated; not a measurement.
{"formula": "MgNi4P2", "space_group": "R-3m", "property": "orbital make-up of the electronic states", "method": {"name": "r²SCAN, with Löwdin's projections of the states", "program": "our DFT code", "known_error": "In our tests on 61 crystals, our DFT code and VASP agreed within 0.05 eV on a centre and 1 point on a share nine times in ten, but another choice of orbitals often changes a share by 10 to 60% of itself, and typically moves a centre by 0.1 eV, or by 0.3 for an early metal's d and 0.7 for a metal's p."}, "notes": ["Our DFT code projects the states on free atoms' orbitals, made orthogonal by Löwdin's method, and our own script averages over energy, so counts and shares are approximate.", "A shell's centre is the mean energy of the middle 80% of its filled states, over all its element's atoms, and its marks are the means around their 10% and 90% points. Its count includes its share of the bonds, so a formally empty shell has one too.", "Energies are from the Fermi level, and states are counted down to −12 eV, or −17 for P 3p. A shell may have gaps between its marks, so its centre is a mean and needn't be a level. Weight in a distant band can pull a mark far out, and the centre too.", "Densities of states are of both spins, and are converged to about 5%, except beside narrow peaks and in dips. Those at the Fermi level are averaged over about 0.1 eV, so beside a steep edge they take in its tail.", "The rest of the states lies in shells that aren't named, such as most elements' outer s, or in no orbital, as between the atoms. Most metals' empty p shells aren't projected on, so their neighbours' counts and shares take in part of that weight."], "caution": "The crystal's structure or ground state is in some doubt; see the notes after the results.", "structure": {"cell": {"a": 3.768, "c": 21.361}, "sites": [["Mg", "3a", 0, 0, 0], ["Ni", "6c", 0, 0, 0.1368], ["Ni", "6c", 0, 0, 0.4158], ["P", "6c", 0, 0, 0.2419]], "relaxed_in": "r²SCAN", "starting_structure": "a calculated one from the Alexandria database"}, "values": {"filled_shells": {"Ni 3d": {"electrons_per_atom": 8.9, "centre_eV": -2.43, "lower_mark_eV": -4.6, "upper_mark_eV": -1.2}, "P 3p": {"electrons_per_atom": 4.0, "centre_eV": -5.55, "lower_mark_eV": -7.5, "upper_mark_eV": -1.8}}, "states_at_the_fermi_level_per_eV_per_atom": 0.54, "mean_states_per_eV_per_atom_in_ranges_from_the_fermi_level": {"−1.5 to 0 eV": 0.73, "−0.3 to 0 eV": 0.53, "0 to 0.3 eV": 0.56, "0 to 1.5 eV": 0.37}, "shares_at_the_fermi_level_percent": {"Ni 3d": 62, "P 3p": 23, "the rest": 15}, "states_at_the_fermi_level_per_eV_per_atom_of_its_element": {"Ni 3d": 0.58, "P 3p": 0.44}}, "ground_state": {"method": "r²SCAN", "program": "our DFT code", "energy_above_hull_meV_per_atom": 103, "magnetic_order": "none"}, "notes_on_the_results": {"notes": ["Within 1.5 eV of the Fermi level the density of states, per eV and atom and averaged over about 0.1 eV, is highest (2.75) at the lower end of that range. Within 1.5 eV of the Fermi level it is lowest (0.15) at +1.30 eV.", "The remaining notes are on the crystal's structure and ground state.", "The crystal lies 103 meV per atom above another structure of this formula, one from Alexandria in space group P4_2/mnm."]}, "run_times": {"this_property": ["Our DFT code, r²SCAN single point with density of states (7 atoms, 11×11×11 k-mesh, 20×20×20 k-mesh for the density of states): 29 s on 16 vCPUs (Intel Xeon)."]}}